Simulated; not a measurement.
{"formula": "YCu3S3", "space_group": "P-31m", "property": "lattice thermal conductivity", "of": {"temperature_K": 300}, "method": {"name": "the phonons' Boltzmann equation with three-phonon, four-phonon and isotope scattering, and wave-like tunnelling between branches, on forces from r²SCAN", "program": "The DFT code, phono3py 4.13 and FourPhonon 1.3, with our own scripts for the force constants", "known_error": "In our test of r²SCAN near 300 K on 7 crystals with such strongly damped phonons, it was typically a factor of 1.4 from the measured value, and mostly too low."}, "notes": ["The crystal is taken as perfectly ordered, and any mixing of its elements on one kind of site, as in a solid solution, would usually lower the conductivity, and greatly if their masses differ widely.", "The conductivity is a mean over directions, for the perfect lattice as it is at 0 K, whether or not that survives to this temperature.", "The force constants were fitted to the forces in 86 randomly displaced supercells, with Born charges found by perturbation theory with r²SCAN.", "The strongest bonds set the cubic forces' share, which says little of a loosely held atom.", "The carriers' medians are weighted by the heat that each mode carries, and that of the free path needn't be the product of the other two. These medians follow whichever modes still carry the heat, so more scattering can raise them.", "Branches are counted from the lowest at each wavevector.", "The phonons' mesh has 729 wavevectors, and a listed mode's share of the heat is that of all its equivalent wavevectors together. The modes nearest Γ also stand for the longer waves that the mesh misses, so their shares, and those of the lowest frequencies, depend on the mesh. The four-phonon rates are sampled at random, so the lifetime and share of a mode that is scattered mostly that way can be far off.", "Tunnelling between branches is in the conductivity, and is left out of the shares of the heat and of the medians.", "Wavevectors q are in the reciprocal axes of the conventional cell.", "The remaining notes are on the crystal's structure and ground state.", "r²SCAN puts Cu's and Ag's filled d levels too high, so such a compound's gap is typically 0.6 to 1.1 eV too narrow, and can close."], "caution": "Some of these results are doubtful; see the notes after them.", "structure": {"cell": {"a": 6.649, "c": 6.37}, "sites": [["Y", "2c", "1/3", "2/3", 0], ["Cu", "6k", 0.3399, 0, 0.3704], ["S", "6k", 0.3308, 0, 0.7475]], "relaxed_in": "r²SCAN", "starting_structure": "a guess, made by putting other elements into another crystal's structure, and relaxing or resizing it with learned potentials"}, "values": {"conductivity_W_per_m_K": 1.4, "conductivity_by_axis_W_per_m_K": {"a": 1.4, "b": 1.4, "c": 1.3}, "isotopically_pure_conductivity_W_per_m_K": 1.4, "conductivity_in_100_nm_grains_W_per_m_K": 1.1, "conductivity_by_axis_within_one_100_nm_grain_W_per_m_K": {"a": 1.2, "b": 1.2, "c": 1.0}, "frequency_below_which_heat_is_carried_in_100_nm_grains_cm-1": {"50%": 46, "90%": 101}, "percent_of_heat_by_the_lowest_three_branches_in_100_nm_grains": 83, "lattice_thermal_diffusivity_mm2_per_s": 0.64, "isochoric_heat_capacity_MJ_per_m3_K": 2.21, "heat_carriers": {"median_free_path_nm": 19, "median_speed_km_per_s": 2.5, "median_lifetime_ps": 7.5, "percent_of_heat_capacity_that_carries_half_the_heat": 0.49}, "frequency_below_which_heat_is_carried_cm-1": {"50%": 42, "90%": 83}, "percent_of_heat_by_frequency_cm-1": {"0 to 20": 7, "20 to 40": 37, "40 to 60": 32, "60 to 80": 13, "80 to 100": 3, "100 to 120": 1, "120 to 140": 2, "140 to 160": 0, "over 160": 5}, "percent_of_heat_by_branch": {"1": 26, "2": 29, "3": 31, "4": 1, "5": 0, "6": 0, "7 to 42": 11}, "modes_that_carry_the_most_heat": [{"branch": 3, "at": "q = (1/9, 0, 0)", "equivalent_wavevectors": 6, "frequency_cm-1": 34, "speed_km_per_s": 5.0, "lifetime_ps": 17, "percent_of_heat": 9.4}, {"branch": 3, "at": "q = (1/9, 0, 1/9)", "equivalent_wavevectors": 12, "frequency_cm-1": 42, "speed_km_per_s": 4.5, "lifetime_ps": 9.5, "percent_of_heat": 7.0}, {"branch": 2, "at": "q = (1/9, 0, 1/9)", "equivalent_wavevectors": 12, "frequency_cm-1": 26, "speed_km_per_s": 2.9, "lifetime_ps": 18, "percent_of_heat": 5.6}, {"branch": 3, "at": "q = (0, 0, 1/9)", "equivalent_wavevectors": 2, "frequency_cm-1": 31, "speed_km_per_s": 5.2, "lifetime_ps": 25, "percent_of_heat": 4.7}, {"branch": 1, "at": "q = (1/9, 0, 1/9)", "equivalent_wavevectors": 12, "frequency_cm-1": 23, "speed_km_per_s": 2.9, "lifetime_ps": 13, "percent_of_heat": 3.8}, {"branch": 2, "at": "q = (1/9, 0, 0)", "equivalent_wavevectors": 6, "frequency_cm-1": 20, "speed_km_per_s": 3.0, "lifetime_ps": 19, "percent_of_heat": 3.7}, {"branch": 3, "at": "q = (1/9, 0, 2/9)", "equivalent_wavevectors": 12, "frequency_cm-1": 62, "speed_km_per_s": 3.8, "lifetime_ps": 5.0, "percent_of_heat": 2.0}, {"branch": 1, "at": "q = (1/9, 0, 0)", "equivalent_wavevectors": 6, "frequency_cm-1": 14, "speed_km_per_s": 2.2, "lifetime_ps": 17, "percent_of_heat": 1.9}], "heat_capacity_weighted_anharmonic_linewidth_percent_of_frequency": 5.1, "that_linewidth_without_four_phonon_scattering_percent": 3.1, "cubic_forces_at_classical_thermal_displacements_percent_of_harmonic": 23, "four_phonon_percent_of_heat_carrying_phonons_scattering": 28, "tunnelling_percent_of_conductivity": 16}, "ground_state": {"method": "r²SCAN", "program": "dft", "energy_above_hull_meV_per_atom": 0, "magnetic_order": "none"}, "notes_on_the_results": {"notes": ["The conductivity would be 44% higher without four-phonon scattering, and unchanged in the relaxation-time approximation.", "Our own correction for the longest sound waves, which phono3py's mesh samples poorly, gives 13% of the conductivity.", "The grains' walls are taken to scatter every phonon. The conductivity in grains includes 0.22 W/(m K) of tunnelling, which was calculated again with the walls' scattering added to the modes' widths. The values by axis within one grain include tunnelling.", "Tunnelling isn't calculated again for the mean values without four-phonon scattering and with one isotope of each element, but is held at 0.22 W/(m K).", "By the fitted force constants, the lowest optical mode at Γ is 78 cm⁻¹, moving the atoms mostly perpendicular to c, with 85% of its kinetic energy on Cu and 15% on S; and the lowest mode of the waves that double the cell, at A, is 45 cm⁻¹, moving the atoms mostly perpendicular to c, with 52% of its kinetic energy on Cu, 27% on Y and 21% on S. A mode can be low because its atoms are heavy, so these shares needn't show which atom is held most loosely.", "At 300 K its phonons are strongly damped. Heat then also shifts their frequencies, which is left out, and can change the value by a third or more.", "A separate calculation of its harmonic spectrum, by frozen waves, found no imaginary mode at its own wavevectors."]}, "run_times": {"this_property": ["Drawing of randomly displaced supercells: 1 s on 4 vCPUs (Intel Xeon).", "r²SCAN single point, 88 runs: from 7 s (42 atoms, 12 k-points) to 28 s (70 atoms, 12 k-points) on 16 vCPUs, summing to 23 min.", "r²SCAN single point, 2 runs (42 atoms, 2×2×2 k-mesh): 21 to 23 s each on 4 vCPUs (AMD EPYC).", "r²SCAN DFPT permittivity and Born charges with their ground state (14 atoms, 80 k-points, further k-points of its own for the field's response): 28 s on 16 vCPUs (AMD EPYC).", "phono3py and FourPhonon, phonon Boltzmann transport with three-phonon scattering and randomly sampled four-phonon processes, after a fit of force constants to given forces (14 atoms, 729 three-phonon q-points): 2.6 min on 16 vCPUs (Intel Xeon).", "Together these used 7.1 vCPU-hours."]}}